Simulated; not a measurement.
{"formula": "Ag4SiO4", "space_group": "P4_2/n", "property": "point defect", "of": {"defect": "P on Si's site"}, "method": {"name": "r²SCAN supercell at one k-point, searched from several starting structures in PBEsol, corrected for its size, and set against HSE06's band edges", "program": "VASP 6.6.1, with our DFT code for the band edges and the permittivity, and pydefect 0.10.1 for the correction", "known_error": "Twenty donors' levels were 0.15 eV from measured ones on average, but the seven deeper than 0.1 eV were 0.4 off and the worst 1.4; formation energies were 0.5 eV off for Schottky and Frenkel pairs, nearly all in halides, and a like calculation of neutral oxygen vacancies was 0.8 eV off."}, "notes": ["Charges from +1 to −1 were calculated, in a supercell of 72 atoms whose images lie 10.5 Å apart. There, at one mean-value k-point, away from Γ, VASP relaxed eight defect structures with PBEsol, and then, with r²SCAN, the best at each charge that the defect held. A relaxation stops, often at its first step in the second functional, once it is predicted to gain under 4 meV more in the first or 8 meV in the second, and that gain is counted. One that runs out of steps may have up to 50 meV left. The size correction (after Kumagai and Oba) uses a static permittivity of 8.6 to 9.1 by axis.", "Only the nearest neighbours are listed, so longer bonds may be left out.", "The remaining notes are on the crystal's structure and ground state.", "r²SCAN puts Cu's and Ag's filled d levels too high, so such a compound's gap is typically 0.8 to 1.5 eV too narrow, and can close."], "caution": "Some of these results are doubtful; see the notes after them.", "structure": {"origin_choice": 2, "cell": {"a": 7.415, "c": 4.758}, "sites": [["Ag", "8g", 0.0733, 0.6389, 0.208], ["Si", "2a", 0.25, 0.25, 0.25], ["O", "8g", 0.0794, 0.1871, 0.0549]], "relaxed_in": "r²SCAN", "starting_structure": "a measured one from the Crystallography Open Database"}, "values": {"host_band_gap_eV": 1.85, "stable_charges": [1, 0], "further_charges_may_be_stable": true, "transition_levels": [{"charges": "+1/0", "above_valence_band_eV": 1.71, "below_conduction_band_eV": 0.14, "kind": "shallow donor"}], "formation_energy_with_fermi_level_at_valence_band_top_eV": {"+1": -0.38, "0": 1.33, "-1": 3.36}, "formation_energy_with_fermi_level_in_mid_gap_eV": 0.55, "growth_for_these_energies": {"chemical_potentials_from_elements_at_0_K_eV": {"P": -8.1, "Si": -8.22}, "in_equilibrium_with": ["solid SiO₂ from the Materials Project", "solid Ag₃O from the Materials Project", "solid Ag₃PO₄ (structure by analogy)"]}}, "ground_state": {"method": "r²SCAN", "program": "our DFT code", "energy_above_hull_meV_per_atom": 0, "magnetic_order": "none"}, "notes_on_the_results": {"notes": ["Aligned by the mean electrostatic potential, HSE06's valence-band top lies 0.68 eV below r²SCAN's, and its conduction-band bottom 0.20 eV above r²SCAN's, whose gap is 0.97 eV with the supercell's settings. Unless it is said below, a deep level stays put while those edges move, so its depth changes by that edge's shift.", "The level (+1/0) is shallow: no deeper state of its electron was found by a search that began in PBEsol, and a hydrogen-like model with a calculated band mass of 0.83 free-electron masses binds it by roughly 0.14 eV. No negative state was found to be stable in the gap (though the crossing (+1/−1) lies only 0.02 eV inside the conduction band).", "At a charge of +1, it has 4 O at 1.55 Å, where Si had 4 O at 1.64 Å.", "At a charge of −1 it or the atoms near it can rearrange, but the best such structure that was found misses being stable by 0.18 eV where it comes nearest: it has 4 O at 1.53 to 1.56 Å, where Si had 4 O at 1.64 Å.", "By these energies the crystal can't form from O₂ at 1000 K and 1 bar (−1.10 eV for O), so the growth that needs the least of that gas is taken, whether or not it is the best.", "At a charge of −1 the extra electrons spread widely from each of the search's usual starting structures that settled in PBEsol, whose conduction band lies too low. So two distorted starting structures were relaxed again at a k-point where that band lies 0.46 eV higher. The lowest structure that kept those electrons localised wasn't the best at that charge back at the usual k-point. A DX centre isn't ruled out.", "With the Fermi level less than 0.38 eV above the valence-band top its energy is below zero, so it would form until it had pushed the Fermi level back."]}, "run_times": {"this_property": ["Our DFT code, r²SCAN single point (18 atoms, 45 k-points): 9 s on 4 vCPUs (AMD EPYC).", "Our DFT code, HSE06 single point with band energies (18 atoms, 54 k-points, bands at 2 k-points): 82 s on 16 vCPUs (AMD EPYC).", "Our DFT code, r²SCAN single point with band energies (18 atoms, 64 k-points, bands at 4 k-points): 10 s on 4 vCPUs (AMD EPYC).", "Our DFT code, r²SCAN DFPT Γ-point phonons, permittivity and Born charges with their ground state (18 atoms, 90 k-points, further k-points of its own for the field's response): 4.6 min on 4 vCPUs (Intel Xeon 6975P-C).", "pydefect, finite-size charge corrections, 8 runs: 2 to 3 s each on 4 vCPUs (AMD EPYC), summing to 20 s.", "Its runs, timed or not, include those on the perfect crystal, and any on an element, but not those behind its hull of competing phases."]}}